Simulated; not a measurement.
{"formula": "Ba2Ag4SbAs3", "space_group": "P-4m2", "property": "band gap", "method": {"name": "HSE06, without phonons or spin–orbit coupling, but for the values that name the coupling", "program": "dft", "known_error": "In our tests HSE06 closed several narrow gaps, of up to 0.3 eV, and an optical one of 0.75 eV. A zero can also be false where the real crystal has a lower symmetry."}, "structure": {"cell": {"a": 4.631, "c": 11.355}, "sites": [["Ba", "2g", 0, 0.5, 0.2362], ["Ag", "1a", 0, 0, 0], ["Ag", "1b", 0.5, 0.5, 0], ["Ag", "2g", 0, 0.5, 0.6393], ["Sb", "1c", 0.5, 0.5, 0.5], ["As", "1d", 0, 0, 0.5], ["As", "2g", 0, 0.5, 0.8685]], "relaxed_in": "r²SCAN", "starting_structure": "a calculated one from the Alexandria database"}, "values": {"band_gap_eV": 0.0, "band_gap_with_spin_orbit_eV": 0.0}, "ground_state": {"method": "r²SCAN", "program": "dft", "energy_above_hull_meV_per_atom": 37, "band_gap_eV": 0.0, "band_gap_with_spin_orbit_eV": 0.0, "magnetic_order": "none"}, "notes_on_the_results": {"notes": ["When HSE06 is made self-consistent with spin–orbit coupling, there is still no gap."]}, "run_times": {"this_property": ["HSE06 single point with band energies (10 atoms, 64 k-points, bands at 6 k-points): 34 s on 16 vCPUs (AMD EPYC).", "r²SCAN+SOC single point with band energies (10 atoms, 100 k-points, with a search for the band edges over many further k-points): 31 s on 16 vCPUs (AMD EPYC).", "HSE06+SOC single point with band energies (10 atoms, 64 k-points, bands at 4 k-points): 2.9 min on 32 vCPUs (AMD EPYC).", "Together these used 1.8 vCPU-hours."]}}